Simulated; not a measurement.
{"formula": "Ta4BC2", "space_group": "Cmcm", "property": "optical response and colour of a metal", "method": {"name": "r²SCAN", "program": "dft", "known_error": "In our tests on 21 metals, its reflectance near 633 nm missed the measured one by 4 percentage points in the median, but by 19 to 28 in copper, TiN and AuAl₂, and in an earlier test by 38 in VN."}, "notes": ["The spectrum is that of independent particles, without local fields or spin–orbit coupling. The free electrons' damping isn't calculated, but taken as 0.1 eV. The transitions between bands are smeared by 0.1 eV, and their lifetimes, which would smooth peaks and dips, are left out.", "A reflectance is a flat surface's at normal incidence, and the colour is that of its mirror reflection in daylight. They and ε are means over polarisations. The film is free-standing and has that mean ε, and the sunlight is AM1.5G. The sphere is far smaller than the wavelength, and a value for a range is a mean over photon energy.", "The lowest plasmon is taken as the first energy at which ε₁ rises through zero with an ε₂ under 2, or under 5 if that zero is sharp. The strongest peak of energy loss can lie far higher. Over 8 eV ε₁ often grazes zero, so the plasmon can be many eV wide, and another zero could have counted. Its energy hasn't been tested against measurement."], "values": {"unscreened_plasma_energy_of_free_electrons_eV": 3.43, "least_unscreened_plasma_energy_over_polarisations_eV": 3.01, "polarisation_of_plasmon_and_onset": "along a", "lowest_plasmon_eV": 23.21, "interband_onset_eV": null, "reflectance_percent": {"450 nm": 48, "550 nm": 55, "633 nm": 59, "650 nm": 59}, "permittivity_at_633_nm": {"ε1": -1.6, "ε2": 26}, "interband_ε2": {"0.5 eV": 52, "0.75 eV": 41, "1 eV": 37, "1.25 eV": 35, "1.5 eV": 32, "2 eV": 25, "3 eV": 14, "5 eV": 12}, "plasmonic_quality_−ε1/ε2_at_633_nm": 0.06, "colour_CIELAB": {"L*": 79, "a*": 1, "b*": 7, "C*": 7}, "sunlight_absorbed_by_an_opaque_piece_percent": 43, "daylight_through_a_10_nm_film_percent": 22, "width_of_hyperbolic_range_eV": 0.0, "absorption_of_a_small_sphere_in_water_um2_per_um3": {"400 to 700 nm": 14, "700 to 1350 nm": 3.9}, "mean_interband_ε2_from_800_to_2500_nm": 38}, "structure": {"cell": {"a": 3.19, "b": 10.175, "c": 10.703}, "sites": [["Ta", "4a", 0, 0, 0], ["Ta", "4c", 0, 0.4427, 0.25], ["Ta", "8f", 0, 0.2752, 0.6171], ["B", "4c", 0, 0.1024, 0.25], ["C", "8f", 0, 0.3611, 0.0649]], "relaxed_in": "r²SCAN", "starting_structure": "a calculated one from the Alexandria database"}, "ground_state": {"method": "r²SCAN", "program": "dft", "energy_above_hull_meV_per_atom": 74, "magnetic_order": "none"}, "notes_on_the_results": {"notes": ["The free electrons' plasma energy is 3.43 eV (3.9 along a, 3.3 along b and 3.0 along c). The plasmon is given for light polarised along a, where the crystal conducts best. That polarisation's ε₁ first rises through zero at 0.93 eV, but with an ε₂ of 33 that is too damped to count as a plasmon. The lowest zero that is sharp, or has little loss, is the plasmon at 23.21 eV.", "For light polarised along a, the ε₂ of the transitions between bands is already over 1 at 0.3 eV, the lowest energy that is looked at, so no onset is given. A clear window, in which it stays under 1 just above the plasmon, is looked for only where the plasmon lies under 5 eV.", "At 633 nm, by axis, ε is −0.92 + 24i along a, −4.3 + 27i along b and 0.25 + 26i along c. Depending on the polarisation, it reflects 58% along a, 61% along b and 58% along c, a contrast of 4 points by the unrounded values.", "The absorption of a small sphere of it in water has no strong, clear peak between 0.5 and 5 eV, but rises to 37 μm² per μm³ by 5 eV. The sphere's plasmon needs ε₁ near −3.5 and a small ε₂.", "From 1.71 eV to 2.82 eV, ε₁ is negative for one polarisation and positive for another, and that is the widest of several such stretches. But to count as hyperbolic it has to be larger in size than ε₂ in both, and no such range is 0.05 eV wide. Within that stretch it comes nearest at 2.36 eV, where ε is −0.77 + 16i along a, −3.5 + 18i along b and 3.1 + 20i along c."]}, "run_times": {"this_property": ["r²SCAN single point with independent-particle optics (14 atoms, 384 k-points, 192-point k-mesh for the optics, 161 bands, k·p interpolation between the k-points): 2.4 min on 4 vCPUs (AMD EPYC)."]}}